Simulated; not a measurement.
{"formula": "TiGe2O6", "space_group": "C2/c", "property": "electric field gradients and quadrupole couplings", "method": {"name": "r²SCAN", "program": "dft", "known_error": "In our tests on 74 crystals, 83 quadrupole couplings of various elements lay typically 10% from the measured ones, and within 25% four times in five, though small ones can be far off."}, "notes": ["The gradients are for atoms at rest. Vzz is the tensor's principal value of largest size. A coupling is the size of eQVzz/h, for the isotope's tabulated quadrupole moment Q (Stone, IAEA, INDC(NDS)-0833, 2021). A site's number counts its element's sites in the structure's order.", "The remaining notes are on the crystal's structure and ground state.", "In a wide-gap oxide of Ti, V, Nb, Ta, Mo or W, the gap in r²SCAN is typically 0 to 15% below the measured edge of absorption, by our tests."], "values": {"sites": {"Ti": {"Vzz_1e21_V_per_m2": -2.68, "asymmetry": 0.72, "Vzz_axis": "at 40° to its shortest bond (to O)", "isotope": "49Ti", "quadrupole_coupling_size_MHz": 16.0, "highest_NQR_line_MHz": 3.24}, "Ge": {"Vzz_1e21_V_per_m2": 3.01, "asymmetry": 0.48, "isotope": "73Ge", "quadrupole_coupling_size_MHz": 14.3, "highest_NQR_line_MHz": 2.33}, "O1": {"Vzz_1e21_V_per_m2": 8.25, "asymmetry": 0.56, "isotope": "17O", "quadrupole_coupling_size_MHz": 5.11, "highest_NQR_line_MHz": 1.45}, "O2": {"Vzz_1e21_V_per_m2": 12.5, "asymmetry": 0.48, "isotope": "17O", "quadrupole_coupling_size_MHz": 7.71, "highest_NQR_line_MHz": 2.22}, "O3": {"Vzz_1e21_V_per_m2": 8.95, "asymmetry": 0.03, "isotope": "17O", "quadrupole_coupling_size_MHz": 5.54, "highest_NQR_line_MHz": 1.66}}}, "structure": {"cell": {"a": 9.968, "b": 8.891, "c": 5.554, "beta": 109.84}, "sites": [["Ti", "4e", 0, 0.1019, 0.25], ["Ge", "8f", 0.2049, 0.4139, 0.2571], ["O", "8f", 0.1076, 0.0681, 0.6252], ["O", "8f", 0.1345, 0.4768, 0.9442], ["O", "8f", 0.1418, 0.23, 0.2447]], "relaxed_in": "r²SCAN", "starting_structure": "a calculated one from the Materials Project"}, "ground_state": {"method": "r²SCAN", "program": "dft", "energy_above_hull_meV_per_atom": 51, "magnetic_order": "none"}, "notes_on_the_results": {"notes": ["The remaining notes are on the crystal's structure and ground state.", "The crystal's relaxation began in space group P2_1/c with 36 atoms in the primitive cell, and ended within 0.03 Å of the higher symmetry of space group C2/c."]}, "run_times": {"this_property": ["r²SCAN single point with electric field gradients (18 atoms, 168 k-points): 8 s on 16 vCPUs (AMD EPYC)."]}}